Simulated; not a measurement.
{"formula": "CsSrBr2Cl", "space_group": "P4/mmm", "property": "spin–orbit splittings at the band edges", "method": {"name": "r²SCAN with spin–orbit coupling", "program": "dft", "known_error": "In our tests on 11 semiconductors with no atom heavier than tellurium, r²SCAN's split-off energies were typically 5% under the measured ones (in Carrier and Wei, arXiv:cond-mat/0403409), while its gaps are usually too narrow, and its spin splittings have had only one test against measurement (Sakano et al., arXiv:1205.3005)."}, "notes": ["The bands, and so the gap, were made self-consistent with spin–orbit coupling, with no atom moved.", "The crystal has an inversion, which with time reversal keeps every level twofold, so no band's spins are split.", "The remaining notes are on the crystal's structure and ground state.", "The gap of a halide in r²SCAN+rVV10 is typically 25 to 35% too narrow, by our tests."], "values": {"r²SCAN_gap_without_the_coupling_eV": 5.16, "r²SCAN_gap_with_the_coupling_eV": 5.08, "valence_top_at": "A", "conduction_bottom_at": "Γ", "valence_spin_splitting_meV": 0, "valence_spin_splitting_coefficient_α_eV_Å": 0, "conduction_spin_splitting_meV": 0, "conduction_spin_splitting_coefficient_α_eV_Å": 0}, "structure": {"cell": {"a": 5.93, "c": 5.596}, "sites": [["Cs", "1a", 0, 0, 0], ["Sr", "1d", 0.5, 0.5, 0.5], ["Br", "2e", 0, 0.5, 0.5], ["Cl", "1c", 0.5, 0.5, 0]], "relaxed_in": "r²SCAN+rVV10", "starting_structure": "a calculated one from the Open Quantum Materials Database"}, "ground_state": {"method": "r²SCAN+rVV10", "program": "dft", "energy_above_hull_meV_per_atom": 54, "magnetic_order": "none"}, "notes_on_the_results": {"notes": ["Without the coupling, the valence edge at A has three levels within 128 meV. With it, the second pair of levels there lies 179 meV lower than the first, and the third 288 meV lower. The closest fit to one threefold level has a split-off energy of 171 meV. That doesn't count as a value, since the fit misses one of the levels by 40 meV.", "Without the coupling, the conduction edge isn't a threefold level that lies clear of the other bands, so it gets no split-off energy.", "The remaining notes are on the crystal's structure and ground state.", "The crystal's relaxation began in space group P4mm with 5 atoms in the primitive cell, and ended within 0.03 Å of the higher symmetry of space group P4/mmm."]}, "run_times": {"this_property": ["r²SCAN single point, 2 runs (5 atoms): 7 s (48 k-points) and 11 s (200 k-points) on 4 vCPUs (Intel Xeon).", "r²SCAN single point with band energies, 2 runs (5 atoms, 48 k-points): 8 s (bands at 6 k-points) and 19 s (bands at 55 k-points) on 4 vCPUs (Intel Xeon).", "r²SCAN+SOC single point with band energies (5 atoms, 48 k-points, with a search for the band edges over many further k-points): 9 s on 16 vCPUs (Intel Xeon).", "Together these used 5.4 vCPU-minutes."]}}